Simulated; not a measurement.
{"formula": "CuNb13O33", "space_group": "C2/m", "property": "elastic stiffness", "method": {"name": "r²SCAN, from the stresses under small strains with the atoms relaxed, at 0 K", "program": "dft", "known_error": "In our tests of r²SCAN on semiconductors and insulators without moments, the bulk modulus was typically 6% from the measured one (167 crystals), and the shear modulus 4%, mostly too high (57)."}, "notes": ["The remaining notes are on the crystal's structure and ground state.", "r²SCAN binds monovalent Cu in oxides too weakly against divalent Cu and the metal, by about 0.1 eV for each Cu atom in our test against measurement. So it makes Cu₂O unstable against CuO and Cu, though the real one is stable.", "r²SCAN puts Cu's and Ag's filled d levels too high, so such a compound's gap is typically 0.8 to 1.5 eV too narrow, and can close."], "caution": "Some of these results are doubtful; see the notes after them.", "values": {"bulk_modulus_GPa": null, "shear_modulus_GPa": null, "young_modulus_GPa": null, "poisson_ratio": null, "elastically_stable": null, "elastic_constants_GPa": null, "density_g_per_cm3": 4.47}, "structure": {"cell": {"a": 22.619, "b": 3.811, "c": 15.502, "beta": 91.55}, "sites": [["Cu", "2a", 0, 0, 0], ["Nb", "2c", 0, 0, 0.5], ["Nb", "4i", 0.0694, 0, 0.7285], ["Nb", "4i", 0.088, 0, 0.1805], ["Nb", "4i", 0.1389, 0, 0.9665], ["Nb", "4i", 0.156, 0, 0.4082], ["Nb", "4i", 0.2242, 0, 0.6384], ["Nb", "4i", 0.2927, 0, 0.8726], ["O", "2d", 0, 0.5, 0.5], ["O", "4i", 0.0125, 0, 0.2116], ["O", "4i", 0.0345, 0, 0.6198], ["O", "4i", 0.0731, 0, 0.0486], ["O", "4i", 0.0825, 0, 0.4531], ["O", "4i", 0.102, 0, 0.8649], ["O", "4i", 0.129, 0, 0.2896], ["O", "4i", 0.1526, 0, 0.6931], ["O", "4i", 0.1821, 0, 0.113], ["O", "4i", 0.1959, 0, 0.5267], ["O", "4i", 0.2235, 0, 0.9307], ["O", "4i", 0.2512, 0, 0.3624], ["O", "4i", 0.2664, 0, 0.7637], ["O", "4i", 0.3201, 0, 0.5989], ["O", "4i", 0.3456, 0, 0.0028], ["O", "4i", 0.3884, 0, 0.8336], ["O", "4i", 0.4294, 0, 0.2536]], "relaxed_in": "r²SCAN", "starting_structure": "a measured one from the Crystallography Open Database"}, "ground_state": {"method": "r²SCAN", "program": "dft", "energy_above_hull_meV_per_atom": 3, "magnetic_order": "none"}, "notes_on_the_results": {"notes": ["Two cells with opposite strains lie on average 0.09 meV per atom lower than they would if their stress were linear in the strain, so the stresses give no reliable elastic constants. That happens where the structure is a shallow saddle at 0 K, so that a small strain of either sign tips its atoms off their places.", "A linear fit to the stresses all the same gives, in GPa, C₁₁ = 300, C₁₂ = 120, C₁₃ = 131, C₂₂ = 315, C₂₃ = 98.3, C₃₃ = 283, C₄₄ = 46.9, C₅₅ = 75.1, C₆₆ = 29.5, C₁₅ = −26.1, C₂₅ = −5.8, C₃₅ = 30.5, C₄₆ = −3.5 (atoms relaxed under strains of about 1%, x along a and y in the plane of a and b). Hill's mean of those gives a bulk modulus of 177 GPa and a shear modulus of 59.7 GPa. These numbers may be far off, and don't count as results."]}, "run_times": {"this_property": ["r²SCAN relaxation in a fixed cell for the elastic constants, 9 runs (47 atoms, 40 k-points): from 32 s (3 steps) to 1.9 min (10 steps) on 16 vCPUs (AMD EPYC), summing to 12 min."]}}